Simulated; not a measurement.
{"formula": "BaAu2GeSe2S2", "space_group": "C2", "property": "orbital make-up of the electronic states", "method": {"name": "r²SCAN+rVV10, with Löwdin's projections of the states", "program": "our DFT code", "known_error": "In our tests on 61 crystals, our DFT code and VASP agreed within 0.05 eV on a centre and 1 point on a share nine times in ten, but another choice of orbitals often changes a share by 10 to 60% of itself, and typically moves a centre by 0.1 eV, or by 0.3 for an early metal's d and 0.7 for a metal's p."}, "notes": ["Our DFT code projects the states on free atoms' orbitals, made orthogonal by Löwdin's method, and our own script averages over energy, so counts and shares are approximate.", "A shell's centre is the mean energy of the middle 80% of its filled states, over all its element's atoms, and its marks are the means around their 10% and 90% points. Its count includes its share of the bonds, so a formally empty shell has one too.", "Energies are from the valence-band top, and states are counted down to −12 eV, or −17 for Ba 5p, Ge 4s, Ge 4p, Se 4p and S 3p. A shell may have gaps between its marks, so its centre is a mean and needn't be a level. Weight in a distant band can pull a mark far out, and the centre too.", "The shares of the highest filled and the lowest empty state are means over any states that are degenerate with them. Those within 0.3 eV can differ, since a flatter band nearby can outweigh that state.", "The rest of the states lies in shells that aren't named, such as most elements' outer s, or in no orbital, as between the atoms. At the lowest empty state it is so large that the named shells are a poor description. Most metals' empty p shells aren't projected on, so their neighbours' counts and shares take in part of that weight.", "The empty d shell of Ba is projected on for the shares, and not for the counts.", "The d shell of Ba is wide enough to take in part of the neighbours' states, so its weight in the filled states can be too high.", "These states are calculated without spin–orbit coupling, which would split Au 5d, Ba 5p and Se 4p."], "caution": "The crystal's structure or ground state is in some doubt; see the notes after the results.", "values": {"filled_shells": {"Ba 5p": {"electrons_per_atom": 6.0, "centre_eV": -13.48, "lower_mark_eV": -14.1, "upper_mark_eV": -13.0}, "Au 5d": {"electrons_per_atom": 9.6, "centre_eV": -3.67, "lower_mark_eV": -5.4, "upper_mark_eV": -1.9}, "Ge 4s": {"electrons_per_atom": 1.3, "centre_eV": -10.62, "lower_mark_eV": -15.1, "upper_mark_eV": -6.6}, "Ge 4p": {"electrons_per_atom": 2.2, "centre_eV": null, "lower_mark_eV": null, "upper_mark_eV": -2.7}, "Se 4p": {"electrons_per_atom": 4.7, "centre_eV": -3.3, "lower_mark_eV": -6.2, "upper_mark_eV": -1.4}, "S 3p": {"electrons_per_atom": 4.8, "centre_eV": -3.69, "lower_mark_eV": -6.6, "upper_mark_eV": -1.6}}, "shares_within_0.3_eV_of_the_valence_band_top_percent": {"Au 5d": 27, "Se 4p": 25, "S 3p": 15, "Ge 4p": 2, "Ba 5d": 1, "the rest": 29}, "shares_within_0.3_eV_of_the_conduction_band_bottom_percent": {"Ba 5d": 22, "Ge 4s": 20, "Se 4p": 17, "S 3p": 14, "Au 5d": 5, "Ge 4p": 1, "the rest": 21}, "shares_of_the_highest_filled_state_percent": {"Au 5d": 26, "Se 4p": 26, "S 3p": 14, "Ge 4p": 1, "the rest": 33}, "shares_of_the_lowest_empty_state_percent": {"Ba 5d": 26, "Se 4p": 10, "Ge 4s": 8, "Au 5d": 6, "S 3p": 6, "the rest": 44}}, "structure": {"cell": {"a": 10.296, "b": 7.807, "c": 6.536, "beta": 127.5}, "sites": [["Ba", "2a", 0, 0, 0], ["Au", "4c", 0.1781, 0.4825, 0.16], ["Ge", "2b", 0, 0.487, 0.5], ["Se", "4c", 0.1684, 0.6654, 0.4557], ["S", "4c", 0.1619, 0.3191, 0.8477]], "relaxed_in": "r²SCAN+rVV10", "starting_structure": "a calculated one from the Open Quantum Materials Database"}, "ground_state": {"method": "r²SCAN+rVV10", "program": "our DFT code", "energy_above_hull_meV_per_atom": 29, "magnetic_order": "none"}, "notes_on_the_results": {"notes": ["Part of Ge 4p lies far down, among the s bands, which pull its lower mark down to −14.0 eV, and can pull its centre too, which comes out at −6.90 eV, so neither is given as a value.", "The highest energy at which Ba 5p holds most of the states is −12.81 eV, and the next band begins 3.85 eV above that.", "The remaining notes are on the crystal's structure and ground state.", "At its size, the gap in r²SCAN+rVV10 is typically 20 to 40% too narrow, by our tests, and can be under half the real one."]}, "run_times": {"this_property": ["Our DFT code, r²SCAN+rVV10 single point with density of states, 2 runs (8 atoms, 150 k-points, 1,100-point k-mesh for the density of states): 44 to 45 s each on 16 vCPUs (AMD EPYC).", "Of these, the runs added for the analysis of the shells (methods run: r²SCAN+rVV10) used 12 vCPU-minutes.", "Of these, the runs added for the analysis of the band edges (methods run: r²SCAN+rVV10) used 12 vCPU-minutes.", "A calculation may also rest on runs that weren't added for it."]}}